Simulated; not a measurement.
{"molecule": "CFClI2", "what": "The cross section and rate for the ionisation of chlorofluorodiiodomethane by electrons, with its polarisability, in the gas", "formula": "CClFI2", "about": "Each species is calculated as one molecule in vacuum, in its lowest form found. Molecules are chosen to fill series, and some have never been made.", "series": ["The ions of CClI2X, in the gas", "The ions of CFI2X, in the gas", "The ions of CFClX2, in the gas", "The ions of CFClIₙ, in the gas"], "method": {"structure": "The lowest form found of the neutral, a singlet, from starts that the learned potential OrbMol-v2 proposed. It was relaxed in ωB97X-D3(BJ), in PySCF.", "cross_section": "The binary-encounter-Bethe (BEB) model of Kim and Rudd (Phys. Rev. A 50, 3954), a formula with no fitted constant, on the binding and kinetic energies of Hartree–Fock orbitals from PySCF 2.15.1. Those are in def2-TZVP. The level with the largest share (92%) of the orbital that ωB97X-D3(BJ)'s ion lacks is moved to ωB97M-V's vertical ionisation energy, as is any that lies above that, and the others keep Hartree–Fock's energies, which are often too deep. The rates depend strongly on those levels, so they're rougher than the peak. It's the total over all the ions that a collision gives, but leaves out excitation followed by autoionisation. Orbitals of like energies are listed together. Atoms beyond Ne have that basis uncontracted, and SBKJC core potentials, after Huo and Kim (Chem. Phys. Lett. 319, 576). Ionisation from those cores is left out.", "on_G₀W₀'s_levels": "The same sum, on ωB97X-D3(BJ)'s orbitals in that basis, with their binding energies from PySCF's G₀W₀ (density-fitted, by analytic continuation), and with no level moved. Each estimates a band of the photoelectron spectrum, without spin–orbit coupling, though beyond about 20 eV a real band often breaks up into satellites. Levels that DFT puts deeper than 40 eV only keep DFT's energies, and are marked so. A level's make-up is Löwdin's, in the free atoms' orbitals.", "dipole_and_polarisability": "ωB97M-V without its VV10 term, in PySCF, with all electrons in x2c-TZVPPall and diffuse functions. The polarisability is the electronic part alone, from the dipole in small static fields."}, "checks_against_measurements": ["On 13 measured peak cross sections of main-group molecules (etchants, CO2 and halides of Si, Ga, Ge and Sn), BEB on Hartree–Fock's levels is off by a mean of 1.54 Å² (20.6%), and it misses the limits that were set beforehand (20% in values, 50% in their differences, and 85% of those with the right sign). Its mean signed error is -9.8%, and its largest is 3.71 Å². Its differences between related molecules are 38% off, and 10 of the 11 that are clearly not zero have the right sign. On those 13, BEB on G₀W₀'s levels is off by 22.7%, and misses the limits too. On 7 more (alcohols, oxides of nitrogen and C2H2), which are too few to judge, the two are off by 12.5% and 20.6%, or 16.1% and 19.5% with a rough value for SiMe4.", "The rates, and the cross sections away from the peak, aren't checked.", "On 240 measured photoelectron bands up to 20 eV, of 50 small closed-shell molecules with no metal (matched in order), G₀W₀ is off by a mean of 0.24 eV (1.6%) and at most 1.0 eV, which passes the limit of 3% that was set beforehand. On 58 measured first bands of closed shells, many with heavy atoms, G₀W₀ is off by a mean of 0.15 eV (1.3%) and at most 0.5 eV, which passes the limit of 3% that was set beforehand. Radicals' aren't checked.", "On 16 measured polarisabilities (of hydrides, halides, three metallocenes and OsO4), ωB97M-V is off by a mean of 0.31 Å³ (3.6%), which passes the limit of 6% that was set beforehand, as do its trends. It had no case like this one, so this counts as unchecked."], "vertical_ionisation_energy_eV": {"ωB97M-V": 9.54, "PBE0-D3(BJ)": 9.27, "r²SCAN-D4": 9.14, "B2GP-PLYP-D3(BJ)": 9.4, "CCSD(T)": 9.52}, "Hartree–Fock_orbitals_[binding_eV,kinetic_eV,electrons]": [[10.1, 15.0, 2, "moved to the ionisation energy"], [10.5, 15.2, 2], [10.9, 15.1, 2], [11.4, 14.8, 2], [12.0, 27.7, 2], [13.5, 25.7, 2], [15.0, 29.7, 2], [15.0, 37.6, 2], [18.9, 41.6, 2], [20.2, 70.9, 4], [23.2, 52.9, 2], [25.2, 13.8, 2], [27.2, 25.3, 2], [32.2, 22.5, 2], [45.6, 99.3, 2], [312.5, 436.6, 2], [717.0, 1013.4, 2]], "BEB_cross_section_Å²": {"10 eV": 0.0982, "12 eV": 1.05, "15 eV": 3.37, "20 eV": 6.9, "30 eV": 11.4, "50 eV": 14.6, "70 eV": 14.9, "100 eV": 14.2, "200 eV": 10.9, "500 eV": 6.25, "1000 eV": 3.75}, "its_peak": {"eV": 66, "Å²": 15.0}, "BEB_rate_coefficient_for_Maxwellian_electrons_m³_per_s": {"kT = 2 eV": {"value": 5.5e-16, "with_the_methods'_highest_and_lowest_ionisation_energies": [5.5e-16, 6.2e-16]}, "kT = 3 eV": {"value": 4.2e-15, "with_the_methods'_highest_and_lowest_ionisation_energies": [4.2e-15, 4.6e-15]}, "kT = 5 eV": {"value": 2.5e-14, "with_the_methods'_highest_and_lowest_ionisation_energies": [2.5e-14, 2.7e-14]}, "kT = 10 eV": {"value": 1.2e-13, "with_the_methods'_highest_and_lowest_ionisation_energies": [1.2e-13, 1.2e-13]}}, "on_G₀W₀'s_levels": {"G₀W₀_levels_[binding_eV,kinetic_eV,electrons,make-up]": [[9.7, 15.3, 2, "98% I 5p"], [10.1, 16.1, 2, "93% I 5p"], [10.5, 16.3, 2, "87% I 5p"], [10.9, 15.8, 2, "95% I 5p"], [11.4, 30.0, 2, "44% Cl 3p, 36% I 5p"], [12.7, 27.0, 2, "83% Cl 3p"], [13.8, 39.6, 2, "41% Cl 3p, 25% F 2p"], [13.8, 49.0, 2, "35% F 2p, 23% Cl 3p"], [17.2, 51.2, 2, "43% F 2p"], [17.4, 61.1, 2, "62% F 2p"], [17.8, 51.8, 2, "40% F 2p, 26% Cl 3p"], [20.7, 56.0, 2, "41% F 2p, 26% I 5s"], [22.1, 12.9, 2, "78% I 5s"], [23.5, 21.3, 2, "48% I 5s"], [27.3, 23.6, 2, "57% Cl 3s"], [39.0, 98.3, 2, "76% F 2s"], [286.0, 436.0, 2, "100% C 1s", "DFT's"], [675.2, 1012.8, 2, "100% F 1s", "DFT's"]], "BEB_cross_section_Å²": {"10 eV": 0.0519, "12 eV": 1.29, "15 eV": 3.89, "20 eV": 7.68, "30 eV": 12.6, "50 eV": 16.0, "70 eV": 16.4, "100 eV": 15.5, "200 eV": 11.9, "500 eV": 6.79, "1000 eV": 4.08}, "its_peak": {"eV": 64, "Å²": 16.4}, "BEB_rate_coefficient_for_Maxwellian_electrons_m³_per_s": {"kT = 2 eV": 6.3e-16, "kT = 3 eV": 4.8e-15, "kT = 5 eV": 2.8e-14, "kT = 10 eV": 1.3e-13}, "agreement": "Its first level, at 9.74 eV, is within 1% of ωB97M-V's vertical ionisation energy without its spin–orbit shift. Its peak is 10% above that on Hartree–Fock's levels, and its rate at kT = 3 eV is 13% above theirs."}, "in_ωB97M-V": {"dipole_moment_D": 0.81, "mean_polarisability_Å³": 14.4}, "atoms_in_ωB97X-D3(BJ)_Å": "C 0.000 0.000 0.000; F 0.999 -0.709 -0.566; Cl 0.510 1.673 0.123; I -0.390 -0.802 1.933; I -1.726 -0.166 -1.234", "run_times": ["ωB97X-D3(BJ) relaxations of a neutral species, with its vibrations, and its single points in four functionals and with spin–orbit coupling, and its ions at that structure, its Hartree–Fock orbitals and its dipole in small fields, in PySCF (5 atoms): 466 s on 8 vCPUs (AMD EPYC).", "ωB97X-D3(BJ) single points of a neutral and its cation, with the neutral's Hartree–Fock orbitals and G0W0 levels, in PySCF (5 atoms): 91 s on 4 vCPUs (AMD EPYC)."]}